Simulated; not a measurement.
{"formula": "Ba2Au5Ga2", "space_group": "P4/mmm", "property": "relaxed structure and formation energy", "method": {"name": "r²SCAN", "program": "our DFT code", "known_error": "On alloys and other crystals with few anions or none in our tests, it missed measured formation enthalpies by 0.05 eV per atom and volumes by 1.5% on average. Its competing phases and elements may have used any of our builds. Put on one zero, their energies agreed within 0.13 meV per atom in nine of ten, but about one magnetic run in fifty ended in another state."}, "notes": ["A learned potential took the relaxation's first steps, and DFT finished it. No distortion of lower symmetry was looked for, except any that an order of spins or orbitals brings, so the crystal may be unstable against one.", "The values with spin–orbit coupling rest on a further run, with no atom moved. All the others leave it out. In our tests on six compounds, our DFT code and VASP differed by 0.01 eV per atom on average in the coupling's effect on the formation energy.", "The hull is built from a list of measured and predicted phases of these elements, in the same method. Most of those were relaxed by a learned potential and then loosely by DFT, which in a few left the potential's cell as it was.", "In our tests the cohesive energies of 22 transition metals missed by 0.4 eV per atom on average, and a compound carries its elements' errors in proportion.", "The states at the Fermi level are averaged over about 0.1 eV.", "A label such as Ba1 counts that element's sites, in the structure's order.", "The formation energy is relative to bcc Ba, fcc Au and α-Ga.", "Our list of phases has no other structure of this formula, so none was compared."], "values": {"formation_energy_eV_per_atom": -0.558, "energy_above_hull_meV_per_atom": 108, "cohesive_energy_eV_per_atom": 3.54, "band_gap_eV": 0.0, "states_at_fermi_level_per_eV_per_atom": 0.33, "unenhanced_sommerfeld_coefficient_mJ_per_K2_per_mol_of_atoms": 0.77, "density_g_per_cm3": 10.54, "volume_Å3_per_atom": 24.48, "magnetic_order": "none", "formation_energy_with_spin_orbit_eV_per_atom": -0.54, "band_gap_with_spin_orbit_eV": 0.0, "states_at_fermi_level_with_spin_orbit_per_eV_per_atom": 0.31, "dimensions_of_bonding": 3, "is_polar": false, "nearest_neighbours_Å": {"Au–Ga": 2.58, "Ba–Au": 3.31}, "neighbours": {"Ba1": "12 Au (8 at 3.31 and 4 at 3.52 Å) [cuboctahedron]", "Ba2": "8 Au at 3.36 Å and 8 Ga at 3.86 Å", "Au1": "2 Ga at 2.86 Å (180° apart), 8 Au at 3.31 Å and 4 Ba at 3.52 Å", "Au2": "2 Ga at 2.58 Å (150° apart), 4 Ba (2 at 3.31 and 2 at 3.36 Å) and 2 Au at 3.31 Å", "Ga": "5 Au (4 at 2.58 and 1 at 2.86 Å), 1 Ga at 3.17 Å and 4 Ba at 3.86 Å"}, "lowest_mixture_of_other_formulas": [{"formula": "BaAu3Ga2", "space_group": "Cmcm", "share_of_atoms": 0.667, "formation_energy_eV_per_atom": -0.591, "structure_is_from": "Alexandria"}, {"formula": "BaAu2", "space_group": "P6/mmm", "share_of_atoms": 0.333, "formation_energy_eV_per_atom": -0.816, "structure_is_from": "the Materials Project"}], "energy_above_that_mixture_meV_per_atom": 108}, "structure": {"cell": {"a": 4.978, "c": 8.89}, "sites": [["Ba", "1a", 0, 0, 0], ["Ba", "1b", 0, 0, 0.5], ["Au", "1c", 0.5, 0.5, 0], ["Au", "4i", 0, 0.5, 0.2462], ["Ga", "2h", 0.5, 0.5, 0.3215]], "relaxed_in": "r²SCAN", "before_relaxation": {"source": "a calculated one from the Alexandria database", "space_group": "P4/mmm", "cell": {"a": 5.025, "c": 9.019}, "sites": [["Ba", "1a", 0, 0, 0], ["Ba", "1b", 0, 0, 0.5], ["Au", "1c", 0.5, 0.5, 0], ["Au", "4i", 0, 0.5, 0.2461], ["Ga", "2h", 0.5, 0.5, 0.3243]]}}, "notes_on_the_results": {"notes": ["No lower state came from starting with parallel spins."]}, "run_times": {"relaxation_and_ground_state": ["The learned potential PET-MAD, first guess at the structure, which DFT may not use (9 atoms): 18 s on 4 vCPUs (AMD EPYC).", "Our DFT code, r²SCAN single point, 5 runs (9 atoms): from 5 s (150 k-points, light settings) to 21 s (75 k-points, spin-polarised) on 4 vCPUs, summing to 52 s.", "Our DFT code, r²SCAN relaxation (9 atoms, 192 k-points, 9 steps): 19 s on 4 vCPUs (AMD EPYC).", "Our DFT code, r²SCAN relaxation (9 atoms, 384 k-points, 6 steps): 10 s on 16 vCPUs (AMD EPYC).", "Our DFT code, r²SCAN single point with band energies (9 atoms, 192 k-points, bands at 123 k-points): 10 s on 16 vCPUs (AMD EPYC).", "Our DFT code, r²SCAN single point with density of states (9 atoms, 108 k-points, 864-point k-mesh for the density of states): 41 s on 4 vCPUs (Intel Xeon).", "Our DFT code, r²SCAN+SOC single point with density of states (9 atoms, 108 k-points, 864-point k-mesh for the density of states): 21 s on 16 vCPUs (AMD EPYC).", "Together these used 20 vCPU-minutes."]}}